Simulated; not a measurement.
{"formula": "K3Ta2AsS11", "space_group": "Cc", "property": "band gap", "method": {"name": "HSE06, without phonons or spin–orbit coupling, but for the values that name the coupling", "program": "dft", "known_error": "In our tests on 150 semiconductors to which it gave 1 to 4 eV, HSE06 missed the measured gap by 0.3 eV on average, and was up to about 1 eV too narrow in ionic ones."}, "notes": ["HSE06's band edges were sought on its k-mesh, at points where the ground state's bands lie at or near their edges, and where its own levels pointed to a narrower gap. So a place that symmetry doesn't fix is usually taken from those bands, and is only rough.", "The change that spin–orbit coupling makes to the gap is from HSE06 made self-consistent with it.", "Coordinates of k are in the reciprocal axes of the conventional cell."], "caution": "The crystal's structure or ground state is in some doubt; see the notes after the results.", "values": {"band_gap_eV": 2.78, "gap_type": "indirect", "valence_top_at": "zone-boundary point k = (1, 0, 0)", "conduction_bottom_at": "near k = (0.86, 0, −0.58)", "least_direct_gap_eV": 2.86, "least_direct_gap_at": "near k = (0.2, 0.8, −0.37)", "band_gap_with_spin_orbit_eV": 2.76, "least_direct_gap_with_spin_orbit_eV": 2.83}, "measured": ["Measured: optical gap 2.21 eV (powder, electronic absorption spectroscopy)."], "structure": {"cell": {"a": 14.444, "b": 12.679, "c": 9.607, "beta": 99.81}, "sites": [["K", "4a", 0, 0.0661, 0], ["K", "4a", 0.1236, 0.413, 0.7592], ["K", "4a", 0.2455, 0.0709, 0.6598], ["Ta", "4a", 0.1998, 0.23, 0.2801], ["Ta", "4a", 0.3892, 0.2914, 0.098], ["As", "4a", 0.4626, 0.1496, 0.8344], ["S", "4a", 0.0368, 0.1667, 0.6865], ["S", "4a", 0.0974, 0.3024, 0.0721], ["S", "4a", 0.1176, 0.3488, 0.4263], ["S", "4a", 0.1327, 0.0803, 0.3324], ["S", "4a", 0.2048, 0.2047, 0.0263], ["S", "4a", 0.3028, 0.4562, 0.0386], ["S", "4a", 0.3077, 0.4066, 0.2444], ["S", "4a", 0.3315, 0.2506, 0.4795], ["S", "4a", 0.3668, 0.1666, 0.3103], ["S", "4a", 0.4001, 0.3104, 0.844], ["S", "4a", 0.4066, 0.0993, 0.0324]], "relaxed_in": "r²SCAN", "starting_structure": "a measured one from the Crystallography Open Database"}, "ground_state": {"method": "r²SCAN", "program": "dft", "energy_above_hull_meV_per_atom": 0, "band_gap_eV": 2.13, "band_gap_with_spin_orbit_eV": 2.11, "magnetic_order": "none"}, "notes_on_the_results": {"notes": ["At their nearest, the two edges' k-points lie 0.28 Å⁻¹ apart.", "The remaining notes are on the crystal's structure and ground state.", "Its volume ends 5% larger than in the measured structure from which it began, which is beyond the usual error."]}, "run_times": {"this_property": ["HSE06 single point with band energies (34 atoms, 12 k-points, bands at 6 k-points): 75 s on 32 vCPUs (AMD EPYC).", "HSE06 single point with band energies (34 atoms, 9 k-points, bands at 3 k-points): 38 s on 32 vCPUs (AMD EPYC).", "HSE06+SOC single point with band energies (34 atoms, 9 k-points, bands at 3 k-points): 6.9 min on 32 vCPUs (AMD EPYC).", "Together these used 4.7 vCPU-hours."]}}